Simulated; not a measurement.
{"formula": "EuNiH3", "space_group": "Pm-3m", "property": "Bader charges", "method": {"name": "r²SCAN, with Bader's analysis of the density", "program": "our DFT code", "known_error": "In our tests on over 100 crystals, our DFT code's and VASP's mean charges of an element differed by 0.01 e in the median, and by about 0.3 e at most, in perchlorates, where our DFT code's match a calculation with all the electrons."}, "notes": ["A Bader charge is not an oxidation state: in a salt it's usually smaller, and in an alloy it also counts how the atoms share the space.", "Our own script averages the atoms' charges, and gives any maximum of the density on a bond between two like atoms of a non-metal or metalloid to those atoms.", "Electrons between the atoms, as in an electride, count as an atom's unless the density has a maximum there.", "The remaining notes are on the crystal's structure and ground state.", "r²SCAN puts Eu's filled 4f levels too high, which narrows the gap of a compound of divalent Eu or closes it, and its volume can be 5% too small.", "r²SCAN can choose the wrong magnetic order in a metal."], "structure": {"cell": {"a": 3.606}, "sites": [["Eu", "1a", 0, 0, 0], ["Ni", "1b", 0.5, 0.5, 0.5], ["H", "3c", 0, 0.5, 0.5]], "relaxed_in": "r²SCAN", "starting_structure": "a calculated one from the Open Quantum Materials Database"}, "values": {"mean_charges_e": {"Eu": 1.4, "Ni": 0.02, "H": -0.47}, "mean_basin_volumes_Å3": {"Eu": 17.3, "Ni": 12.5, "H": 5.7}}, "ground_state": {"method": "r²SCAN", "program": "our DFT code", "energy_above_hull_meV_per_atom": 20, "magnetic_order": "ferromagnetic"}, "run_times": {"this_property": ["Our DFT code, r²SCAN single point with Bader charges (5 atoms, 2,048 k-points, spin-polarised): 24 s on 4 vCPUs (AMD EPYC)."]}}